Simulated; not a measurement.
{"material": "amorphous Ge₂₈S₅₂Se₂₀", "nominal_atomic_percent": {"Ge": 28.0, "S": 52.0, "Se": 20.0}, "how_its_cells_were_made": "A learned potential (a NEP) cooled 6 melts of about 100 atoms (starting temperature 1200 K) at 0.7 K/ps, under 0.3 GPa, and another, PET-MAD, annealed them. VASP, in r²SCAN+rVV10 without spin, then relaxed each glass's atoms and volume at 0 K. The melts were cooled under a load, which was chosen to bring six trial glasses near their measured densities. So fast a quench leaves more disorder than a real glass has, and the composition may really crystallise or unmix.", "cells": 6, "density": {"method": "The volume that VASP's r²SCAN+rVV10 gave after the learned potential's quench.", "known_error": "It was about 4% under the measured density in 32 chalcogenide glasses and films.", "g_per_cm3": 3.05}, "thermal_conductivity": {"method": "Calculated by the harmonic theory of Allen and Feldman, in r²SCAN+rVV10 without spin, by our plane-wave PAW DFT code. That relaxed each cell's atoms again at its volume, to 0.003 eV/Å, and found its force constants by perturbation theory, at 300 eV and Γ. They were interpolated to 4×4×4 wavevectors, with the long-ranged forces of the Born charges. A mode's diffusivity sums its couplings to the others by the heat flux, and we gave that sum's delta function a Gaussian's standard deviation of 0.55 to 0.57 meV, which is four spacings of the lower half of the modes. The modes have Bose–Einstein statistics, and the structure is frozen at every temperature. Anharmonicity, the long free paths of sound waves, any electrons' heat and a film's interfaces are left out.", "known_error": "It usually reads low, and it failed its check on changes. For about 35 chalcogenide glasses and films at room temperature, it gave a median of about 0.75 of the measured value, and 0.6 to 1.15 for eight in ten. Most bulk selenides read about 0.7, as did Ge₂Sb₂Te₅, the best-measured film, while one laboratory's films and two Te-rich glasses mostly read high. It followed the changes among bulk Ge–Ga–Se glasses, but among like tellurides it did worse than assuming none. Other temperatures are unchecked, and many such glasses soften or crystallise below 600 K.", "numerical_tests": "In tests on about ten chalcogenide cells, another k-point moved the value at 300 K by up to 4%, and the recommended 500 eV by about 1% at most. Leaving out the Born charges' forces lowered it by 2 to 6%. VASP's force constants, with our own sum, gave 7% more in one cell. Twice the atoms moved GeSe₂'s by −1 ± 3%.", "at_300_k_w_per_m_k": 0.173, "its_standard_error_over_the_cells": 0.005, "by_cell_at_300_k_w_per_m_k": {"1": 0.166, "2": 0.153, "3": 0.187, "4": 0.172, "5": 0.186, "6": 0.172}, "thermal_diffusivity_at_300_k_mm2_per_s": 0.134, "by_temperature_w_per_m_k": {"100 K": 0.143, "150 K": 0.158, "200 K": 0.165, "250 K": 0.17, "300 K": 0.173, "400 K": 0.176, "500 K": 0.177, "600 K": 0.178}}, "minimum_thermal_conductivity": {"method": "Cahill and Pohl's formula, for comparison, with the speeds of sound from Voigt's averages of VASP's r²SCAN+rVV10 elastic constants. For those a learned potential proposed how the ions follow a strain.", "known_error": "It reads high. For about 35 chalcogenides, the value at 300 K was a median 1.3 times the measured one, and 1.1 to 2.1 for eight in ten. Such cells' Young's moduli average about 14% under the measured ones, so the speeds are probably a little low.", "longitudinal_and_transverse_speeds_km_per_s": [2.4, 1.36], "at_300_k_w_per_m_k": 0.3, "at_high_temperature_w_per_m_k": 0.3}, "thermodynamics": {"method": "Our harmonic sums over the same r²SCAN+rVV10 modes of our DFT code, at constant volume.", "known_error": "They weren't checked against measurements. They leave out anharmonicity, expansion, the glass transition and the configurational entropy.", "heat_capacity_j_per_g_k": {"100 K": 0.256, "150 K": 0.331, "200 K": 0.377, "250 K": 0.405, "300 K": 0.423, "400 K": 0.443, "500 K": 0.453, "600 K": 0.459}, "vibrational_entropy_at_300_k_j_per_k_and_mole_of_atoms": 33.1, "zero_point_energy_mev_per_atom": 39.2}, "vibrations": {"method": "Our sums over the same harmonic r²SCAN+rVV10 modes and Allen–Feldman diffusivities of our DFT code, with the cells pooled. A participation ratio is 1 where all atoms share a mode's energy equally.", "known_error": "They weren't checked against measurements. In four cells of various glasses, VASP's wavenumbers agreed within about 5 cm⁻¹ (root mean square). So small a cell describes the lowest band poorly, and overstates a localised mode's participation ratio.", "columns": ["per cent of the modes", "their mean diffusivity in mm²/s", "per cent of the conductivity at 300 K", "their mean participation ratio at Γ", "per cent of the infrared intensity at Γ, by the Born charges of every cell"], "by_wavenumber_per_cm": {"0 to 50": [10.2, 0.378, 32.1, 0.39, 0.1], "50 to 100": [17.6, 0.222, 32.3, 0.43, 1.0], "100 to 150": [17.0, 0.138, 19.0, 0.39, 4.0], "150 to 200": [10.6, 0.07, 5.8, 0.26, 4.3], "200 to 250": [5.1, 0.014, 0.5, 0.09, 4.3], "250 to 300": [6.5, 0.015, 0.7, 0.07, 9.3], "300 to 350": [8.4, 0.032, 1.8, 0.1, 27.0], "350 to 400": [15.0, 0.064, 6.1, 0.18, 37.9], "400 to 450": [8.1, 0.031, 1.5, 0.12, 11.6], "450 to 500": [1.4, 0.0, 0.0, 0.02, 0.4], "500 to 550": [0.2, 0.0, 0.0, 0.02, 0.0]}}, "dielectric_response": {"method": "Perturbation theory in r²SCAN+rVV10 by our DFT code, on one shifted k-point, with the ions' part from the harmonic modes at Γ. One soft mode can dominate that part in a cell, so these are medians over every cell.", "known_error": "These weren't checked against measurements, and defect levels in a quenched cell's gap can inflate them. In 99 chalcogenide cells the electronic constant was a median 6% above that of a method in VASP, and the static one 9%.", "electronic_dielectric_constant": 4.87, "static_dielectric_constant": 6.38, "mean_born_charges_e": {"Ge": 2.46, "S": -1.09, "Se": -0.61}}, "run_times": ["r²SCAN+rVV10 relaxation, perturbation theory with a field and Allen–Feldman sums in our DFT code, 6 runs (100 atoms): 646 to 900 s each on 16 vCPUs (AMD EPYC)."]}